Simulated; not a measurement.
{"formula": "Na4Sb3AsSe8", "space_group": "R-3m", "property": "Bader charges", "method": {"name": "r²SCAN+rVV10, with Bader's analysis of the density", "program": "our DFT code", "known_error": "In our tests on over 100 crystals, our DFT code's and VASP's mean charges of an element differed by 0.01 e in the median, and by about 0.3 e at most, in perchlorates, where our DFT code's match a calculation with all the electrons."}, "notes": ["Sites are numbered by element in the order of the structure's list, and are given only where an element's atoms differ by 0.05 e or more.", "A Bader charge is not an oxidation state: in a salt it's usually smaller, and in an alloy it also counts how the atoms share the space.", "Our own script averages the atoms' charges, and gives any maximum of the density on a bond between two like atoms of a non-metal or metalloid to those atoms.", "The values leave out spin–orbit coupling.", "The remaining notes are on the crystal's structure and ground state.", "Without spin–orbit coupling, a narrow gap in r²SCAN+rVV10 of a compound of Sb, Te, Hg or Tl can be too wide as well as too narrow."], "values": {"mean_charges_e": {"Na": 0.85, "Sb": 1.08, "As": 0.71, "Se": -0.92}, "charges_of_unlike_sites_e": {"Se1": -0.96, "Se2": -0.9}, "mean_basin_volumes_Å3": {"Na": 9.6, "Sb": 21.7, "As": 18.0, "Se": 34.3}}, "structure": {"cell": {"a": 8.108, "c": 20.854}, "sites": [["Na", "3a", 0, 0, 0], ["Na", "9e", 0.5, 0, 0], ["Sb", "9d", 0.5, 0, 0.5], ["As", "3b", 0, 0, 0.5], ["Se", "6c", 0, 0, 0.2461], ["Se", "18h", 0.16, 0.84, 0.5766]], "relaxed_in": "r²SCAN+rVV10", "starting_structure": "a calculated one from the Alexandria database"}, "ground_state": {"method": "r²SCAN+rVV10", "program": "our DFT code", "energy_above_hull_meV_per_atom": 40, "magnetic_order": "none"}, "run_times": {"this_property": ["Our DFT code, r²SCAN+rVV10 single point with Bader charges (16 atoms, 100 k-points): 23 s on 4 vCPUs (AMD EPYC)."]}}